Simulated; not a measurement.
{"molecule": "InCl2(PH3)", "what": "The cross section and rate for the ionisation of dichloro(phosphine)indium by electrons, with its polarisability, in the gas", "formula": "H3Cl2InP", "ligands": {"PH3": "phosphine"}, "about": "Each species is calculated as one molecule in vacuum, in its lowest form found. Molecules are chosen to fill series, and some have never been made.", "series": ["The ions of MCl2(PH3), in the gas", "The ions of In(PH3)X2, in the gas", "The ions of InCl2L (L neutral), in the gas", "The ions of InClₙ(PH3), in the gas"], "method": {"structure": "The lowest form found of the neutral, a doublet, from starts that the learned potential OrbMol-v2 proposed. It was relaxed in ωB97X-D3(BJ), in PySCF.", "cross_section": "The binary-encounter-Bethe (BEB) model of Kim and Rudd (Phys. Rev. A 50, 3954), a formula with no fitted constant, on the binding and kinetic energies of Hartree–Fock orbitals from PySCF 2.15.1. Those are in def2-TZVP. The level with the largest share (97%) of the orbital that ωB97X-D3(BJ)'s ion lacks is moved to ωB97M-V's vertical ionisation energy, as is any that lies above that, and the others keep Hartree–Fock's energies, which are often too deep. The rates depend strongly on those levels, so they're rougher than the peak. It's the total over all the ions that a collision gives, but leaves out excitation followed by autoionisation. Orbitals of like energies are listed together. Atoms beyond Ne have that basis uncontracted, and SBKJC core potentials, after Huo and Kim (Chem. Phys. Lett. 319, 576). Ionisation from those cores is left out.", "on_G₀W₀'s_levels": "The same sum, on ωB97X-D3(BJ)'s orbitals in that basis, with their binding energies from PySCF's G₀W₀ (density-fitted, by analytic continuation), and with no level moved. Each estimates a band of the photoelectron spectrum, without spin–orbit coupling, though beyond about 20 eV a real band often breaks up into satellites. Levels that DFT puts deeper than 40 eV only keep DFT's energies, and are marked so. A level's make-up is Löwdin's, in the free atoms' orbitals. Each spin has levels of its own, which only roughly stand for the ion's multiplets.", "dipole_and_polarisability": "ωB97M-V without its VV10 term, in PySCF, with all electrons in x2c-TZVPPall and diffuse functions. The polarisability is the electronic part alone, from the dipole in small static fields."}, "checks_against_measurements": ["On 13 measured peak cross sections of main-group molecules (etchants, CO2 and halides of Si, Ga, Ge and Sn), BEB on Hartree–Fock's levels is off by a mean of 1.54 Å² (20.6%), and it misses the limits that were set beforehand (20% in values, 50% in their differences, and 85% of those with the right sign). Its mean signed error is -9.8%, and its largest is 3.71 Å². Its differences between related molecules are 38% off, and 10 of the 11 that are clearly not zero have the right sign. On those 13, BEB on G₀W₀'s levels is off by 22.7%, and misses the limits too. On 7 more (alcohols, oxides of nitrogen and C2H2), which are too few to judge, the two are off by 12.5% and 20.6%, or 16.1% and 19.5% with a rough value for SiMe4.", "The rates, and the cross sections away from the peak, aren't checked.", "On 240 measured photoelectron bands up to 20 eV, of 50 small closed-shell molecules with no metal (matched in order), G₀W₀ is off by a mean of 0.24 eV (1.6%) and at most 1.0 eV, which passes the limit of 3% that was set beforehand. On 58 measured first bands of closed shells, many with heavy atoms, G₀W₀ is off by a mean of 0.15 eV (1.3%) and at most 0.5 eV, which passes the limit of 3% that was set beforehand. Radicals' aren't checked.", "On 16 measured polarisabilities (of hydrides, halides, three metallocenes and OsO4), ωB97M-V is off by a mean of 0.31 Å³ (3.6%), which passes the limit of 6% that was set beforehand, as do its trends. It had no case like this one, so this counts as unchecked."], "vertical_ionisation_energy_eV": {"ωB97M-V": 8.11, "PBE0-D3(BJ)": 8.07, "r²SCAN-D4": 8.1, "B2GP-PLYP-D3(BJ)": 8.09, "CCSD(T)": 8.11}, "Hartree–Fock_orbitals_[binding_eV,kinetic_eV,electrons]": [[8.6, 20.3, 1, "moved to the ionisation energy"], [11.3, 23.1, 2], [11.6, 23.7, 3], [11.8, 22.8, 2], [12.1, 21.8, 1], [12.3, 24.4, 1], [12.6, 20.5, 1], [12.8, 24.4, 1], [12.9, 20.1, 1], [14.8, 18.1, 1], [15.6, 17.9, 1], [16.2, 16.8, 4], [25.0, 12.0, 2], [27.4, 53.9, 3], [27.9, 55.7, 1], [28.7, 122.1, 6], [29.5, 82.2, 4], [98.2, 89.6, 6], [145.4, 59.7, 2]], "BEB_cross_section_Å²": {"10 eV": 0.273, "12 eV": 0.697, "15 eV": 2.75, "20 eV": 6.35, "30 eV": 10.8, "50 eV": 14.3, "70 eV": 14.8, "100 eV": 14.2, "200 eV": 11.1, "500 eV": 6.47, "1000 eV": 3.93}, "its_peak": {"eV": 68, "Å²": 14.8}, "BEB_rate_coefficient_for_Maxwellian_electrons_m³_per_s": {"kT = 2 eV": {"value": 5.1e-16, "with_the_methods'_highest_and_lowest_ionisation_energies": [5.1e-16, 5.2e-16]}, "kT = 3 eV": {"value": 3.8e-15, "with_the_methods'_highest_and_lowest_ionisation_energies": [3.8e-15, 3.8e-15]}, "kT = 5 eV": {"value": 2.3e-14, "with_the_methods'_highest_and_lowest_ionisation_energies": [2.3e-14, 2.3e-14]}, "kT = 10 eV": {"value": 1.1e-13, "with_the_methods'_highest_and_lowest_ionisation_energies": [1.1e-13, 1.1e-13]}}, "on_G₀W₀'s_levels": {"G₀W₀_levels_[binding_eV,kinetic_eV,electrons,make-up]": [[8.3, 22.3, 1, "38% In 5s, 28% Cl 3p"], [10.8, 24.1, 4, "88% Cl 3p"], [11.0, 23.2, 3, "97% Cl 3p"], [11.3, 22.1, 1, "90% Cl 3p"], [11.5, 24.9, 1, "89% Cl 3p"], [11.9, 20.6, 1, "53% Cl 3p, 26% P 3p"], [12.0, 25.2, 1, "90% Cl 3p"], [12.1, 20.4, 1, "47% Cl 3p, 32% P 3p"], [14.1, 18.4, 1, "36% Cl 3p, 25% In 5s"], [14.6, 18.2, 1, "30% In 5s, 29% Cl 3p"], [15.4, 16.9, 3, "49% H 1s, 46% P 3p"], [15.4, 17.0, 1, "43% P 3p, 42% H 1s"], [22.4, 16.5, 2, "52% P 3s, 34% H 1s"], [23.3, 71.8, 2, "49% In 4d, 45% Cl 3s"], [23.8, 75.6, 2, "55% In 4d, 34% Cl 3s"], [24.9, 57.7, 2, "50% Cl 3s, 44% In 4d"], [24.9, 119.5, 6, "98% In 4d"], [25.1, 63.2, 2, "50% In 4d, 45% Cl 3s"], [85.7, 89.9, 6, "100% In 4p", "DFT's"], [128.9, 60.5, 2, "100% In 4s", "DFT's"]], "BEB_cross_section_Å²": {"10 eV": 0.227, "12 eV": 1.06, "15 eV": 3.53, "20 eV": 7.52, "30 eV": 12.5, "50 eV": 16.2, "70 eV": 16.6, "100 eV": 15.8, "200 eV": 12.2, "500 eV": 7.13, "1000 eV": 4.32}, "its_peak": {"eV": 66, "Å²": 16.6}, "BEB_rate_coefficient_for_Maxwellian_electrons_m³_per_s": {"kT = 2 eV": 6.2e-16, "kT = 3 eV": 4.6e-15, "kT = 5 eV": 2.7e-14, "kT = 10 eV": 1.3e-13}, "agreement": "Its first level, at 8.27 eV, is 2% above ωB97M-V's vertical ionisation energy. Its peak is 12% above that on Hartree–Fock's levels, and its rate at kT = 3 eV is 23% above theirs."}, "in_ωB97M-V": {"dipole_moment_D": 5.11, "mean_polarisability_Å³": 15.2}, "atoms_in_ωB97X-D3(BJ)_Å": "In 0.000 0.000 0.000; Cl 0.450 -1.024 -2.089; Cl -0.073 -1.528 1.813; P 2.686 0.252 0.415; H 3.540 0.932 -0.471; H 3.195 0.720 1.639; H 3.275 -1.021 0.382", "run_times": ["ωB97X-D3(BJ) relaxations of a neutral species, with its vibrations, and its single points in four functionals and with spin–orbit coupling, and its ions at that structure, its Hartree–Fock orbitals and its dipole in small fields, in PySCF (7 atoms): 737 s on 4 vCPUs (AMD EPYC).", "ωB97X-D3(BJ) single points of a neutral and its cation, with the neutral's Hartree–Fock orbitals and G0W0 levels, in PySCF (7 atoms): 116 s on 4 vCPUs (Intel Xeon)."]}